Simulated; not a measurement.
{"formula": "PO2", "space_group": "P2_1/m", "property": "one free layer's structure and bands, and the energy to peel it off the crystal", "method": {"name": "r²SCAN+rVV10, with HSE06 for the gap that is marked so", "program": "dft", "known_error": "In our tests its exfoliation energies lay within the wide scatter of measurements for three crystals and 35% under the one measurement for a fourth, the gaps of 11 monolayers were on average a fifth narrower than tunnelling spectra give on a substrate (which itself narrows them), and the ionisation energies of three dichalcogenides were within 0.15 eV of the usual values on a substrate, so that with the narrow gaps their affinities came out 0.4 to 0.6 eV too large, while wide-gap BN's ionisation energy was 1.5 eV too small. Those tests were all without HSE06."}, "notes": ["Here k is in the reciprocal vectors of the layer's cell.", "The layer's values leave out spin–orbit coupling.", "The shortest contact between the crystal's layers is O–O.", "The layer was relaxed with about 14 Å of vacuum between its images, keeping its symmetry, and wasn't tested for distortions or unstable vibrations. Its cell is converged to about 0.3% by its stress, with any steps made between relaxations in fixed cells.", "The space group and the ground state are the bulk crystal's, as are the sizes of the errors in the later notes, though their warnings about the method hold for the layer too.", "The remaining notes are on the crystal's structure and ground state.", "The gap in r²SCAN+rVV10 is typically 20 to 30% too narrow, by our tests."], "caution": "Some of these results are doubtful; see the notes after them.", "structure": {"free_layer": {"layer_group_in_its_standard_setting": "p2_1/m11", "cell": {"a": 4.493, "b": 6.407, "gamma": 90.0}, "columns": ["element", "x", "y", "height_Å"], "atoms": [["P", 0.7236, 0.75, -1.366], ["P", 0.7787, 0.25, -0.567], ["P", 0.2213, 0.75, 0.567], ["P", 0.2764, 0.25, 1.366], ["O", 0.7099, 0.0559, -1.344], ["O", 0.7099, 0.4441, -1.344], ["O", 0.3779, 0.75, -0.859], ["O", 0.1175, 0.25, -0.137], ["O", 0.8825, 0.75, 0.137], ["O", 0.6221, 0.25, 0.859], ["O", 0.2901, 0.5559, 1.344], ["O", 0.2901, 0.9441, 1.344]], "relaxed_in": "r²SCAN+rVV10"}, "bulk_crystal": {"cell": {"a": 4.483, "b": 6.414, "c": 5.027, "beta": 90.81}, "sites": [["P", "2e", 0.2179, 0.25, 0.3878], ["P", "2e", 0.7259, 0.25, 0.7736], ["O", "2e", 0.3794, 0.25, 0.6707], ["O", "2e", 0.8803, 0.25, 0.4737], ["O", "4f", 0.2857, 0.0567, 0.232]], "relaxed_in": "r²SCAN+rVV10", "starting_structure": "a calculated one from the Alexandria database"}}, "values": {"exfoliation_energy_meV_per_Å2": 20.0, "exfoliation_energy_meV_per_atom": 48, "layer_band_gap_eV": 5.47, "layer_gap_is_direct": null, "layer_least_direct_gap_eV": 5.56, "layer_least_direct_gap_at": "a point near k = (0.22, 0.44)", "layer_band_gap_hse06_eV": 6.47, "layer_ionisation_energy_eV": 7.39, "layer_electron_affinity_eV": 1.92, "layer_magnetic_order": "none", "layer_thickness_between_outermost_nuclei_Å": 2.73, "layer_strain_when_freed_percent": {"least": -0.1, "greatest": 0.2}, "layer_spacing_in_the_crystal_Å": 5.03, "shortest_contact_between_layers_Å": 3.12}, "ground_state": {"method": "r²SCAN+rVV10", "program": "dft", "energy_above_hull_meV_per_atom": 101, "magnetic_order": "none"}, "notes_on_the_results": {"notes": ["The layer's gap comes out indirect, with its valence top at a point near k = (0.02, 0.4) and its conduction bottom at a point near k = (0.32, 0.47), but by under 0.1 eV, too little for the method to settle.", "In HSE06, by the DFT code, at the same positions and without spin–orbit coupling, the layer's gap is 6.47 eV, indirect by 0.10 eV. The crystal's gap in HSE06 is 6.17 eV.", "The remaining notes are on the crystal's structure and ground state.", "Another structure of this formula, one built by analogy in space group Pnma, lies 93 meV per atom below the crystal."]}, "run_times": {"this_property": ["r²SCAN+rVV10 single point, 5 runs (12 atoms): from 7 s (120 k-points) to 12 s (20 k-points, cell with vacuum) on 4 vCPUs (AMD EPYC), summing to 52 s.", "r²SCAN+rVV10 relaxation in a fixed cell, 4 runs (12 atoms, 20 k-points, cell with vacuum): from 8 s (7 steps) to 9 s (8 steps) on 16 vCPUs (AMD EPYC), summing to 34 s.", "r²SCAN+rVV10 single point with band energies, 5 runs (12 atoms, 20 k-points, cell with vacuum): from 6 s (bands at 45 k-points) to 10 s (bands at 80 k-points) on 16 vCPUs (AMD EPYC), summing to 42 s.", "HSE06 single point with band energies, 2 runs (12 atoms): 10 s (45 k-points, bands at 5 k-points) and 16 s (18 k-points, bands at 4 k-points, cell with vacuum) on 16 vCPUs (AMD EPYC).", "Together these used 31 vCPU-minutes."]}}